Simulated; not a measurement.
{"formula": "NbPd9Sb2", "space_group": "P4/mmm", "property": "orbital make-up of the electronic states", "method": {"name": "r²SCAN, with Löwdin's projections of the states", "program": "our DFT code", "known_error": "In our tests on 61 crystals, our DFT code and VASP agreed within 0.05 eV on a centre and 1 point on a share nine times in ten, but another choice of orbitals often changes a share by 10 to 60% of itself, and typically moves a centre by 0.1 eV, or by 0.3 for an early metal's d and 0.7 for a metal's p."}, "notes": ["Our DFT code projects the states on free atoms' orbitals, made orthogonal by Löwdin's method, and our own script averages over energy, so counts and shares are approximate.", "A shell's centre is the mean energy of the middle 80% of its filled states, over all its element's atoms, and its marks are the means around their 10% and 90% points. Its count includes its share of the bonds, so a formally empty shell has one too.", "Energies are from the Fermi level, and states are counted down to −12 eV, or −17 for Nb 4d, Sb 5s and Sb 5p. A shell may have gaps between its marks, so its centre is a mean and needn't be a level. Weight in a distant band can pull a mark far out, and the centre too.", "Densities of states are of both spins, and are converged to about 5%, except beside narrow peaks and in dips. Those at the Fermi level are averaged over about 0.1 eV, so beside a steep edge they take in its tail.", "The rest of the states lies in shells that aren't named, such as most elements' outer s, or in no orbital, as between the atoms. Most metals' empty p shells aren't projected on, so their neighbours' counts and shares take in part of that weight.", "These states are calculated without spin–orbit coupling, which would split Sb 5p."], "values": {"filled_shells": {"Nb 4d": {"electrons_per_atom": 3.9, "centre_eV": -3.54, "lower_mark_eV": -5.7, "upper_mark_eV": -0.8}, "Pd 4d": {"electrons_per_atom": 9.3, "centre_eV": -3.27, "lower_mark_eV": -5.3, "upper_mark_eV": -1.4}, "Sb 5s": {"electrons_per_atom": 1.6, "centre_eV": -10.13, "lower_mark_eV": -11.6, "upper_mark_eV": -2.5}, "Sb 5p": {"electrons_per_atom": 3.2, "centre_eV": -4.63, "lower_mark_eV": -6.5, "upper_mark_eV": -0.7}}, "states_at_the_fermi_level_per_eV_per_atom": 0.68, "mean_states_per_eV_per_atom_in_ranges_from_the_fermi_level": {"−1.5 to 0 eV": 0.64, "−0.3 to 0 eV": 0.57, "0 to 0.3 eV": 0.53, "0 to 1.5 eV": 0.64}, "shares_at_the_fermi_level_percent": {"Pd 4d": 53, "Sb 5p": 27, "Nb 4d": 11, "Sb 5s": 2, "the rest": 8}, "states_at_the_fermi_level_per_eV_per_atom_of_its_element": {"Nb 4d": 0.93, "Pd 4d": 0.48, "Sb 5s": 0.064, "Sb 5p": 1.08}}, "structure": {"cell": {"a": 3.98, "c": 12.124}, "sites": [["Nb", "1a", 0, 0, 0], ["Pd", "1c", 0.5, 0.5, 0], ["Pd", "2e", 0, 0.5, 0.5], ["Pd", "2h", 0.5, 0.5, 0.326], ["Pd", "4i", 0, 0.5, 0.1559], ["Sb", "2g", 0, 0, 0.3369]], "relaxed_in": "r²SCAN", "starting_structure": "a calculated one from the Alexandria database"}, "ground_state": {"method": "r²SCAN", "program": "our DFT code", "energy_above_hull_meV_per_atom": 58, "magnetic_order": "none"}, "notes_on_the_results": {"notes": ["Within 1.5 eV of the Fermi level the density of states, per eV and atom and averaged over about 0.1 eV, is highest (1.01) at −1.00 eV. Within 1.5 eV of the Fermi level it is lowest (0.20) at −0.45 eV."]}, "run_times": {"this_property": ["Our DFT code, r²SCAN single point with density of states (12 atoms, 243 k-points, 1,734-point k-mesh for the density of states): 28 s on 16 vCPUs (Intel Xeon)."]}}